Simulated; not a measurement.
{"formula": "Ca4AuInN2", "space_group": "Amm2", "property": "band gap", "method": {"name": "HSE06, without phonons or spin–orbit coupling, but for the values that name the coupling", "program": "dft", "known_error": "In our tests HSE06 closed several narrow gaps, of up to 0.3 eV, and an optical one of 0.75 eV. A zero can also be false where the real crystal has a lower symmetry."}, "notes": ["The calculation keeps the crystal's symmetry, so it could miss a gap that needs orbitals or charges to order, or atoms to pair."], "values": {"band_gap_eV": 0.0, "band_gap_with_spin_orbit_eV": 0.0}, "structure": {"cell": {"a": 4.957, "b": 3.532, "c": 19.15}, "sites": [["Ca", "2a", 0, 0, 0], ["Ca", "2a", 0, 0, 0.1682], ["Ca", "2b", 0.5, 0, 0.3961], ["Ca", "2b", 0.5, 0, 0.565], ["Au", "2a", 0, 0, 0.814], ["In", "2b", 0.5, 0, 0.7492], ["N", "2a", 0, 0, 0.5855], ["N", "2b", 0.5, 0, 0.979]], "relaxed_in": "r²SCAN", "starting_structure": "a calculated one from the Open Quantum Materials Database"}, "ground_state": {"method": "r²SCAN", "program": "dft", "energy_above_hull_meV_per_atom": 30, "band_gap_eV": 0.0, "band_gap_with_spin_orbit_eV": 0.0, "magnetic_order": "none"}, "notes_on_the_results": {"notes": ["The valence and conduction bands overlap, by at least 0.54 eV.", "When HSE06 is made self-consistent with spin–orbit coupling, any gap is still under 0.05 eV."]}, "run_times": {"this_property": ["HSE06 single point with band energies (8 atoms, 100 k-points, bands at 7 k-points): 28 s on 16 vCPUs (AMD EPYC).", "HSE06+SOC single point with band energies (8 atoms, 100 k-points, bands at 3 k-points): 4.0 min on 16 vCPUs (AMD EPYC).", "Together these used 71 vCPU-minutes."]}}